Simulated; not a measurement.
{"material": "amorphous C₅₁H₄₉ at 2.213 g/cm³", "nominal_atomic_percent": {"C": 51.0, "H": 49.0}, "how_its_cells_were_made": "Learned potentials (NEPs) cooled 6 melts of about 151 atoms (starting temperature 4000 K) at 8.8 K/ps, at the stated density. Of several coolings of each, the amorphous one of lowest energy was annealed by the learned potential PET-MAD. The amorphous ones were 6 from NEP89. VASP, in r²SCAN+rVV10 without spin, then relaxed each glass's atoms at 0 K. Springs hindered gas molecules from forming while it was hot. The density is an input. So fast a quench leaves far more dangling bonds than a real film has, and the composition may really crystallise or unmix.", "cell": "Number 2 of 6. One cell's values scatter about the glass's.", "atoms_in_the_cell": {"C": 77, "H": 74}, "structure": {"method": "A learned potential's quench, last relaxed in r²SCAN+rVV10 by our DFT code.", "cubic_cell_side_angstrom": 9.085, "positions_angstrom": {"C": [[7.53, 0.34, 0.32], [4.0, 3.89, 6.36], [1.77, 7.73, 1.57], [1.31, 1.24, 8.11], [0.45, 1.17, 1.42], [6.19, 5.12, 2.67], [6.08, 0.61, 0.14], [0.28, 3.38, 9.03], [6.8, 2.94, 8.89], [1.34, 2.25, 1.92], [5.62, 8.81, 2.39], [2.49, 5.74, 5.28], [1.79, 4.64, 4.44], [7.14, 1.89, 5.17], [0.12, 5.59, 1.8], [4.52, 2.52, 0.75], [1.46, 3.4, 6.92], [4.51, 3.73, 1.7], [8.4, 2.28, 4.42], [1.61, 8.5, 6.26], [3.6, 0.97, 5.05], [2.72, 7.05, 4.52], [6.59, 0.75, 2.92], [8.49, 3.72, 4.07], [3.07, 1.59, 6.34], [5.95, 8.86, 5.08], [3.86, 5.27, 5.72], [3.21, 7.49, 1.32], [8.08, 2.73, 0.2], [3.01, 6.45, 8.19], [3.49, 4.48, 2.65], [2.31, 3.25, 4.74], [3.98, 7.23, 7.37], [0.36, 4.56, 4.91], [5.95, 2.04, 0.69], [4.6, 6.3, 6.45], [1.09, 2.64, 8.03], [0.97, 8.16, 0.42], [0.1, 4.76, 8.56], [5.5, 4.82, 1.37], [1.31, 3.49, 1.07], [1.9, 8.3, 4.78], [7.69, 1.17, 6.4], [6.63, 7.48, 6.81], [7.14, 8.12, 5.54], [0.21, 8.02, 6.41], [5.8, 6.41, 3.26], [0.4, 4.17, 6.36], [2.7, 3.06, 6.15], [6.23, 7.45, 2.32], [5.25, 8.72, 0.91], [3.76, 8.74, 0.76], [0.2, 7.18, 8.88], [5.83, 7.27, 0.87], [8.95, 6.53, 2.92], [5.02, 6.03, 0.55], [8.97, 7.21, 7.57], [8.73, 5.84, 0.43], [6.13, 1.06, 4.34], [6.88, 1.89, 1.96], [8.29, 8.99, 5.83], [2.53, 0.41, 4.14], [3.52, 6.28, 0.49], [5.91, 6.31, 6.39], [7.1, 4.45, 7.03], [4.15, 1.51, 7.39], [1.11, 4.66, 1.96], [1.77, 0.83, 6.73], [4.05, 2.65, 8.41], [2.05, 4.64, 2.97], [4.72, 1.66, 4.25], [8.1, 1.55, 1.07], [6.64, 5.19, 5.84], [0.99, 0.49, 0.15], [6.24, 3.75, 7.82], [4.69, 3.81, 7.72], [8.52, 4.57, 7.26]], "H": [[4.15, 0.53, 7.8], [3.09, 2.95, 4.07], [2.83, 5.48, 7.75], [7.29, 7.56, 2.37], [3.93, 1.78, 1.25], [6.22, 6.55, 4.23], [0.17, 7.25, 5.63], [1.11, 5.08, 8.31], [2.17, 7.81, 6.83], [0.72, 6.51, 3.58], [2.35, 1.89, 2.05], [1.5, 2.58, 4.55], [7.65, 5.95, 0.39], [6.02, 4.59, 5.18], [4.71, 8.81, 2.98], [2.27, 3.62, 0.59], [6.68, 7.27, 0.22], [8.74, 0.18, 4.88], [7.01, 2.84, 2.45], [6.91, 0.95, 7.11], [6.64, 2.79, 5.52], [3.75, 7.34, 4.68], [7.26, 5.1, 2.48], [1.0, 2.52, 2.9], [5.03, 3.2, 2.48], [2.05, 6.91, 8.23], [8.85, 7.55, 2.57], [3.61, 8.11, 6.88], [3.31, 0.44, 1.36], [6.28, 4.39, 0.77], [2.96, 5.44, 0.88], [4.73, 6.46, 3.4], [0.13, 2.04, 5.08], [5.36, 5.81, 8.63], [0.38, 0.4, 2.19], [5.46, 0.06, 5.99], [5.83, 0.58, 8.19], [4.39, 4.67, 8.28], [3.01, 2.9, 8.47], [5.27, 8.18, 4.59], [3.36, 8.89, 8.87], [7.49, 5.54, 5.28], [4.73, 7.61, 8.04], [7.52, 4.14, 4.19], [4.4, 1.6, 3.21], [1.76, 1.1, 3.88], [7.54, 0.22, 3.04], [4.4, 5.21, 4.79], [3.75, 5.52, 2.47], [3.97, 4.31, 3.6], [5.11, 1.64, 6.89], [9.07, 5.57, 4.94], [6.0, 4.3, 3.36], [4.69, 3.36, 5.72], [8.03, 0.18, 8.47], [8.54, 1.67, 3.55], [3.01, 0.13, 3.22], [0.94, 8.18, 4.28], [8.72, 3.83, 3.03], [8.37, 1.84, 6.91], [8.62, 6.25, 7.22], [1.43, 6.77, 1.87], [4.01, 0.05, 5.43], [6.02, 8.19, 7.31], [7.48, 7.38, 4.82], [7.41, 7.27, 7.54], [1.04, 1.33, 6.1], [4.82, 2.72, 4.42], [7.73, 8.56, 0.93], [1.7, 8.44, 2.38], [1.86, 5.92, 6.14], [8.08, 6.28, 3.5], [2.63, 6.82, 3.47], [3.67, 7.35, 2.29]]}}, "density": {"method": "It's an input.", "g_per_cm3": 2.21}, "pressure": {"method": "The static pressure at that density, in r²SCAN+rVV10 by our DFT code.", "known_error": "It was within 1.5 GPa of VASP's in 19 films. It depends on the quench, and isn't a prediction of a deposited film's stress.", "caution": "Some of these results are doubtful; see the notes after them.", "gpa": 25.4, "notes_on_the_results": {"caution": ["At this density the quenched network is strongly compressed, so the values below aren't those of a film that is free of stress."]}}, "thermal_conductivity": {"method": "Calculated by the harmonic theory of Allen and Feldman, in r²SCAN+rVV10 without spin, by our plane-wave PAW DFT code. That relaxed the cell's atoms again at its volume, to 0.003 eV/Å, and found its force constants by perturbation theory, at 500 eV and the k-point (¼, ¼, ¼). They were interpolated to 4×4×4 wavevectors. The long-ranged forces of the Born charges are left out in this cell, where the filled and empty levels at that k-point, which may be a defect's, lie within 0.5 eV, and the levels there are smeared by 0.05 eV. A mode's diffusivity sums its couplings to the others by the heat flux, and we gave that sum's delta function a Gaussian's standard deviation of 2.7 meV, which is four spacings of the lower half of the modes. The modes have Bose–Einstein statistics, and the structure is frozen at every temperature. Anharmonicity, the long free paths of sound waves, any electrons' heat and a film's interfaces are left out.", "known_error": "It failed its check, and can read far too low. For 17 films of silicon nitride, silicon and carbon at room temperature, it gave a median 0.7 of the measured value, and 0.4 to 1.0 for eight in ten. It told them apart no better than one constant does. Hydrogenated silicon came out at a third of the measured value, and a bulk diamond-like carbon at under a tenth. Three carbon films read 0.8 to 1.5 at room temperature, and 0.4 to 0.9 at 100 K.", "cautions": ["Some of these results are doubtful; see the notes after them."], "at_300_k_w_per_m_k": 1.33, "along_x_y_and_z_at_300_k_w_per_m_k": [1.43, 1.4, 1.16], "by_temperature_w_per_m_k": {"100 K": 0.4, "150 K": 0.682, "200 K": 0.932, "250 K": 1.15, "300 K": 1.33, "400 K": 1.61, "500 K": 1.81, "600 K": 1.96}, "notes_on_the_results": {"cautions": ["In this cell, halving or doubling the Gaussian changes the value at 100 K by 28%."]}}, "run_times": ["r²SCAN+rVV10 relaxation, perturbation theory and Allen–Feldman sums in our DFT code (151 atoms): 562 s on 16 vCPUs (AMD EPYC)."]}